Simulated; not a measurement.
{"material": "amorphous SiO₂/largely crystalline HfO₂ with an oxide layer of 75% Ga and 25% Sc", "family": "dipole layers between amorphous silica and largely crystalline hafnia", "design": {"dopant": "Sc", "codopant": "Ga", "share": 75}, "added_cations_1e14_per_cm2": {"Ga": 5.44, "Sc": 1.81}, "method": "Learned potentials made this structure. NEP89 quenched the two films, and PET-MAD relaxed them, and then, with every mass set to 25 u, melted the middle of the stack at 5000 K, held it at 3200 K for 4.5 ps, cooled it to 1400 K in 9 ps and then to 100 K, and relaxed it. r²SCAN at 500 eV (PAW, Γ point, dipole correction) then relaxed it for up to 12 steps, towards 0.12 eV/Å. Atoms tagged 0 stayed where the potentials put them, and those tagged 2 moved as one body. The undoped stacks' and crystalline oxides' values were calculated beforehand in the DFT code, with the same PAW files. A threshold shift is the vacuum step of a blank, which is the same stack with a layer of HfO₂, less this stack's.", "check_against_measurements": "This method missed its check: for six elements, differences between mean shifts were 0.32 V off, where 0.25 was allowed and predicting no change gives 0.44. That supports a large change's direction, and not its size. The other quantities are unchecked. No measured shift was compared for Ga. Measured with Sc alone, in other stacks: −0.05 V for a whole film of its oxide, with fixed charge taken out (Adachi et al., ECS Transactions 11(4), 157, 2007).", "limits": "There is no silicon channel, gate metal or fixed charge, and the layer was put at the interface by hand. The potentials have no explicit long-range electrostatics. PET-MAD's energies favour large dipoles more than r²SCAN's do, so it probably exaggerates differences between layers. The slab's free faces can set its gap. The melt's height is fixed by an assumed volume for each oxide, which the added thickness mostly repeats.", "note": "This is one small glass. Its step scatters from glass to glass by 0.6 to 1.2 V, depending on the layer, so only the mean of many is a prediction. A state's shares are as the DFT code divides it among the atoms, and another division would give other shares.", "zero_of_the_shifts": "The blank only adds HfO₂ to HfO₂, which should shift nothing, yet its vacuum step lies 0.26 ± 0.05 V from that of the stack with no layer, for an unknown cause. So the zero of these shifts is unsure by about that much, and those from the blank were mostly more negative than the measured ones.", "threshold_shift_of_all_cells_V": {"mean": 0.043, "standard_error": 0.068, "cells": 127, "mean_from_the_stack_with_no_layer": 0.308}, "r2SCAN": {"vacuum_step_hafnia_less_silica_eV": -1.251, "slab_gap_eV": 4.313, "highest_filled_state_shares": {"O": 0.94, "Si": 0.01, "Hf": 0.03, "Ga": 0.01, "Sc": 0.01}, "lowest_empty_state_shares": {"O": 0.53, "Si": 0.04, "Hf": 0.14, "Ga": 0.22, "Sc": 0.07}, "threshold_shift_V": 0.704, "largest_force_left_eV_per_angstrom": 0.1, "dopants": {"Ga": {"effective_coordination_number": 4.07, "oxygen_bond_angstrom": 1.858, "share_of_its_oxygens_on_Si": 0.27, "share_of_its_oxygens_on_Hf": 0.68}, "Sc": {"effective_coordination_number": 5.57, "oxygen_bond_angstrom": 2.103, "share_of_its_oxygens_on_Si": 0.3, "share_of_its_oxygens_on_Hf": 0.5}}, "Si_O_Si_bridges": 40, "oxygens_on_one_Si": 16, "O_O_bonds": 0}, "structure_from_the_learned_potentials": {"cell_angstrom": [10.5, 10.5, 28.0], "elements": "O O Si Si O O O O O Si O O O Si Si Si O O Si O Si O O Si O Si O Si O O O O O O O Si Si O Si O Si Si Si O O O Si Si O Si O O O O Si O O Si O O O O O O Si O O O O O Si O Hf O O O O Hf Hf Hf O O O O O Hf O Hf O Hf O O O O Hf Hf O O Hf O O O Hf Hf Hf O O O O Hf O O Hf O O Hf Hf O O O O O O O O Hf O Hf O O O O Hf O O O Hf Hf O Hf O O Hf O Ga O Sc O O Ga O Ga O O Sc O O Ga O O Ga Ga O O", "tags": "01011100010100111110101100111011011000000010000101000001101110110101001122121222111121212111222212121112122211222112112212211112111212212221121211111111111111111111", "positions_angstrom": [[4.548, 9.423, 6.12], [9.924, 3.425, 9.185], [1.286, 8.733, 8.73], [0.801, 2.648, 9.587], [9.515, 7.424, 16.258], [3.432, 0.64, 10.3], [8.358, 1.677, 8.291], [8.595, 7.397, 7.584], [8.01, 4.345, 7.396], [5.121, 6.283, 9.959], [7.079, 8.586, 5.631], [0.982, 1.558, 10.811], [4.397, 6.359, 8.507], [4.321, 5.8, 7.011], [10.148, 6.941, 14.825], [3.196, 10.362, 13.783], [8.478, 8.356, 9.966], [9.026, 2.962, 15.549], [9.809, 4.369, 15.714], [0.946, 1.65, 8.273], [9.31, 7.254, 9.049], [2.76, 8.645, 8.042], [5.907, 1.32, 9.528], [5.876, 5.497, 14.932], [8.089, 6.135, 5.405], [7.242, 4.876, 6.051], [5.776, 7.724, 10.377], [4.346, 1.791, 9.622], [9.815, 8.086, 13.759], [6.336, 0.711, 5.149], [3.865, 5.674, 10.838], [6.297, 5.086, 13.448], [6.229, 2.314, 7.188], [9.582, 5.42, 14.507], [2.776, 4.174, 12.605], [0.662, 1.818, 6.662], [0.393, 9.435, 6.055], [3.767, 2.085, 8.123], [6.037, 2.273, 5.59], [2.039, 2.406, 6.086], [8.977, 3.139, 7.86], [6.831, 1.205, 8.189], [1.981, 0.264, 10.938], [0.237, 0.528, 5.756], [6.647, 10.227, 7.568], [4.456, 2.57, 5.45], [3.451, 2.866, 6.705], [7.253, 8.124, 11.087], [1.895, 8.942, 5.613], [3.157, 4.217, 11.004], [9.952, 2.892, 6.577], [6.951, 3.549, 5.079], [3.434, 4.455, 6.987], [9.718, 8.455, 5.462], [8.378, 7.651, 5.997], [4.277, 3.083, 10.613], [1.883, 3.83, 10.015], [3.227, 8.516, 6.468], [7.07, 9.343, 12.107], [0.745, 2.573, 13.891], [2.174, 10.347, 12.499], [3.613, 6.975, 6.14], [6.648, 6.822, 15.566], [6.371, 5.234, 10.014], [6.135, 9.835, 6.07], [8.967, 5.812, 9.714], [0.512, 7.299, 8.906], [7.691, 6.701, 11.776], [0.296, 9.447, 7.668], [5.799, 5.492, 6.445], [7.815, 5.402, 10.797], [1.384, 9.499, 10.136], [1.322, 0.026, 21.391], [5.157, 8.781, 20.912], [6.185, 1.924, 17.21], [10.454, 0.03, 22.864], [3.839, 6.995, 19.068], [9.159, 1.776, 22.492], [1.321, 7.026, 21.39], [9.159, 8.775, 22.494], [10.48, 0.135, 15.932], [6.742, 5.342, 17.793], [3.843, 8.348, 16.871], [4.306, 9.19, 13.766], [5.202, 7.029, 22.87], [2.67, 5.466, 15.001], [8.014, 0.026, 22.92], [5.087, 5.343, 18.885], [2.434, 1.776, 21.108], [7.627, 3.397, 17.727], [1.311, 3.907, 19.147], [5.604, 0.084, 15.594], [10.454, 7.029, 22.865], [8.014, 3.527, 22.919], [3.906, 8.775, 22.495], [6.57, 7.027, 21.396], [2.926, 5.58, 17.007], [10.407, 5.282, 20.907], [1.98, 0.126, 17.126], [7.682, 1.777, 21.108], [6.265, 8.655, 17.297], [6.332, 7.173, 19.319], [2.347, 3.435, 17.4], [1.322, 3.527, 21.391], [7.761, 7.146, 17.457], [8.013, 7.026, 22.921], [5.202, 0.028, 22.869], [7.683, 5.278, 21.107], [3.531, 1.738, 17.051], [4.894, 8.765, 18.811], [7.684, 8.776, 21.108], [5.202, 3.528, 22.87], [3.906, 5.276, 22.496], [9.039, 4.954, 17.06], [0.862, 4.378, 16.179], [3.907, 1.775, 22.497], [5.195, 8.498, 15.457], [9.167, 3.463, 19.106], [10.407, 8.781, 20.908], [5.156, 5.281, 20.913], [1.346, 8.688, 17.462], [10.454, 3.528, 22.863], [2.761, 3.527, 22.919], [6.348, 3.403, 19.314], [6.193, 0.05, 19.126], [7.267, 0.019, 17.177], [2.461, 10.353, 15.22], [6.571, 0.026, 21.397], [1.008, 1.906, 17.548], [8.563, 1.42, 17.881], [3.939, 3.629, 18.697], [2.762, 0.026, 22.919], [10.235, 5.169, 18.855], [10.407, 1.781, 20.906], [2.435, 8.777, 21.104], [0.598, 0.018, 19.18], [9.158, 5.276, 22.493], [6.57, 3.527, 21.396], [5.155, 1.782, 20.912], [4.812, 1.68, 18.755], [3.594, 10.409, 18.728], [2.761, 7.026, 22.918], [10.307, 8.613, 18.794], [2.434, 5.277, 21.106], [10.121, 1.698, 18.887], [9.069, 0.522, 13.675], [5.047, 2.154, 15.394], [1.276, 6.797, 14.854], [1.098, 6.862, 19.174], [9.521, 9.509, 14.813], [3.824, 1.408, 13.703], [7.091, 3.57, 12.958], [6.548, 2.081, 13.767], [5.841, 4.11, 15.785], [7.124, 0.103, 13.621], [3.18, 3.509, 15.248], [9.084, 6.85, 18.98], [10.09, 1.582, 14.792], [8.58, 9.168, 18.031], [7.751, 9.587, 15.358], [2.474, 7.227, 17.81], [2.476, 2.682, 13.656], [8.115, 4.006, 11.573], [4.423, 6.351, 14.762]]}, "structure_after_r2SCAN": {"cell_angstrom": [10.5, 10.5, 28.0], "elements": "O O Si Si O O O O O Si O O O Si Si Si O O Si O Si O O Si O Si O Si O O O O O O O Si Si O Si O Si Si Si O O O Si Si O Si O O O O Si O O Si O O O O O O Si O O O O O Si O Hf O O O O Hf Hf Hf O O O O O Hf O Hf O Hf O O O O Hf Hf O O Hf O O O Hf Hf Hf O O O O Hf O O Hf O O Hf Hf O O O O O O O O Hf O Hf O O O O Hf O O O Hf Hf O Hf O O Hf O Ga O Sc O O Ga O Ga O O Sc O O Ga O O Ga Ga O O", "tags": "01011100010100111110101100111011011000000010000101000001101110110101001122121222111121212111222212121112122211222112112212211112111212212221121211111111111111111111", "positions_angstrom": [[4.548, 9.423, 6.12], [9.933, 3.444, 9.162], [1.286, 8.733, 8.73], [0.808, 2.689, 9.549], [9.561, 7.295, 16.121], [3.388, 0.636, 10.292], [8.358, 1.677, 8.291], [8.595, 7.397, 7.584], [8.01, 4.345, 7.396], [5.154, 6.231, 9.925], [7.079, 8.586, 5.631], [0.979, 1.643, 10.807], [4.397, 6.359, 8.507], [4.321, 5.8, 7.011], [10.207, 6.88, 14.683], [3.083, 10.223, 13.549], [8.526, 8.314, 9.962], [8.822, 2.93, 15.296], [9.596, 4.348, 15.478], [0.946, 1.65, 8.273], [9.335, 7.232, 9.022], [2.76, 8.645, 8.042], [5.896, 1.312, 9.529], [5.834, 5.347, 14.433], [8.089, 6.135, 5.405], [7.242, 4.876, 6.051], [5.826, 7.648, 10.336], [4.331, 1.771, 9.616], [9.959, 7.973, 13.544], [6.336, 0.711, 5.149], [3.904, 5.651, 10.828], [6.142, 4.919, 12.924], [6.229, 2.314, 7.188], [9.623, 5.388, 14.254], [2.692, 4.166, 12.529], [0.662, 1.818, 6.662], [0.393, 9.435, 6.055], [3.767, 2.085, 8.123], [6.037, 2.273, 5.59], [2.039, 2.406, 6.086], [8.977, 3.139, 7.86], [6.831, 1.205, 8.189], [1.903, 0.292, 10.874], [0.237, 0.528, 5.756], [6.647, 10.227, 7.568], [4.456, 2.57, 5.45], [3.451, 2.866, 6.705], [7.302, 7.994, 11.035], [1.895, 8.942, 5.613], [3.163, 4.219, 10.943], [9.952, 2.892, 6.577], [6.951, 3.549, 5.079], [3.434, 4.455, 6.987], [9.718, 8.455, 5.462], [8.378, 7.651, 5.997], [4.276, 3.06, 10.621], [1.916, 3.858, 9.926], [3.227, 8.516, 6.468], [7.062, 9.16, 12.077], [0.549, 2.742, 13.82], [1.921, 10.298, 12.409], [3.613, 6.975, 6.14], [6.624, 6.635, 15.086], [6.388, 5.167, 9.902], [6.135, 9.835, 6.07], [8.995, 5.766, 9.613], [0.512, 7.299, 8.906], [7.758, 6.569, 11.692], [0.296, 9.447, 7.668], [5.799, 5.492, 6.445], [7.848, 5.307, 10.667], [1.298, 9.543, 10.089], [1.145, -0.18, 20.928], [4.98, 8.574, 20.449], [6.043, 1.735, 16.741], [10.277, -0.177, 22.401], [3.606, 6.902, 18.713], [8.982, 1.569, 22.029], [1.144, 6.82, 20.927], [8.982, 8.568, 22.031], [10.47, 0.075, 15.534], [6.337, 5.127, 17.346], [3.78, 8.027, 16.407], [4.14, 9.032, 13.343], [5.025, 6.822, 22.407], [2.712, 5.32, 14.572], [7.837, -0.181, 22.457], [4.714, 5.2, 18.428], [2.257, 1.57, 20.645], [7.422, 3.237, 17.292], [1.133, 3.675, 18.827], [5.574, -0.105, 15.075], [10.278, 6.822, 22.402], [7.837, 3.32, 22.456], [3.729, 8.568, 22.032], [6.394, 6.82, 20.934], [2.979, 5.356, 16.671], [10.23, 5.075, 20.444], [1.837, -0.002, 16.84], [7.505, 1.57, 20.645], [6.13, 8.474, 16.805], [6.153, 6.998, 18.839], [2.193, 3.283, 17.1], [1.144, 3.32, 20.928], [7.544, 6.888, 17.154], [7.836, 6.819, 22.458], [5.025, -0.179, 22.406], [7.506, 5.071, 20.644], [3.394, 1.595, 16.688], [4.75, 8.582, 18.347], [7.508, 8.569, 20.645], [5.026, 3.321, 22.408], [3.729, 5.069, 22.034], [8.602, 4.957, 16.653], [0.479, 4.398, 16.352], [3.73, 1.568, 22.034], [5.098, 8.294, 14.991], [9.007, 3.3, 18.575], [10.23, 8.574, 20.445], [4.979, 5.074, 20.45], [1.286, 8.544, 17.069], [10.277, 3.321, 22.4], [2.584, 3.32, 22.456], [6.192, 3.12, 18.867], [6.034, -0.151, 18.687], [7.172, -0.19, 16.786], [2.481, 10.126, 15.013], [6.394, -0.181, 20.934], [0.846, 1.778, 17.17], [8.422, 1.222, 17.45], [3.746, 3.405, 18.412], [2.585, -0.181, 22.456], [10.098, 4.99, 18.35], [10.23, 1.574, 20.443], [2.258, 8.57, 20.641], [0.428, -0.187, 18.701], [8.981, 5.069, 22.03], [6.393, 3.32, 20.934], [4.978, 1.575, 20.45], [4.701, 1.505, 18.335], [3.458, 10.207, 18.298], [2.584, 6.819, 22.455], [10.141, 8.372, 18.287], [2.257, 5.07, 20.643], [9.951, 1.527, 18.466], [9.019, 0.552, 13.331], [4.91, 2.003, 15.016], [1.332, 6.647, 14.761], [0.94, 6.639, 18.668], [9.56, 9.51, 14.34], [3.62, 1.315, 13.428], [6.922, 3.367, 12.524], [6.34, 1.94, 13.362], [5.686, 3.946, 15.235], [7.049, 0.039, 13.42], [2.923, 3.378, 15.019], [8.896, 6.628, 18.64], [9.926, 1.578, 14.574], [8.364, 8.958, 17.718], [7.844, 9.503, 15.027], [2.334, 7.044, 17.327], [2.25, 2.555, 13.44], [8.143, 3.857, 11.333], [4.397, 6.233, 14.266]]}, "run_times": ["melt and quench of 2 cells with the learned potential PET-MAD, 64 runs (164 atoms): 2,055 to 5,384 s each on 4 vCPUs (AMD EPYC, Intel Xeon).", "r²SCAN relaxation, 128 runs (164 atoms): 103 to 858 s each on 16 vCPUs (AMD EPYC, Intel Xeon).", "HSE06 single point, 4 runs (164 atoms): 388 to 704 s each on 16 vCPUs (AMD EPYC, Intel Xeon)."]}